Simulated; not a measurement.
{"formula": "Cs7O2Br3", "space_group": "I4/mmm", "property": "band gap", "method": {"name": "HSE06, without phonons or spin–orbit coupling, but for the values that name the coupling", "program": "dft", "known_error": "In our tests on 150 semiconductors to which it gave 1 to 4 eV, HSE06 missed the measured gap by 0.3 eV on average, and was up to about 1 eV too narrow in ionic ones."}, "values": {"band_gap_eV": 1.79, "gap_type": "direct", "valence_top_at": "Γ", "conduction_bottom_at": "Γ", "least_direct_gap_eV": 1.79, "band_gap_with_spin_orbit_eV": 1.79}, "structure": {"cell": {"a": 5.691, "c": 29.108}, "sites": [["Cs", "2a", 0, 0, 0], ["Cs", "4e", 0, 0, 0.1938], ["Cs", "8g", 0, 0.5, 0.0935], ["O", "4e", 0, 0, 0.1013], ["Br", "2b", 0, 0, 0.5], ["Br", "4e", 0, 0, 0.3228]], "relaxed_in": "r²SCAN+rVV10", "starting_structure": "a calculated one from the Alexandria database"}, "ground_state": {"method": "r²SCAN+rVV10", "program": "dft", "energy_above_hull_meV_per_atom": 57, "band_gap_eV": 0.94, "magnetic_order": "none"}, "notes_on_the_results": {"notes": ["Spin–orbit coupling doesn't change the gap in r²SCAN on this structure, and so is taken not to change HSE06's."]}, "run_times": {"this_property": ["HSE06 single point with band energies (12 atoms, 49 k-points, bands at 4 k-points): 32 s on 16 vCPUs (Intel Xeon).", "r²SCAN single point, 2 runs (12 atoms): 8 s (25 k-points) and 16 s (100 k-points) on 4 vCPUs (Intel Xeon).", "r²SCAN single point with band energies, 2 runs (12 atoms, 25 k-points): 8 s (bands at 3 k-points) and 18 s (bands at 26 k-points) on 4 vCPUs (Intel Xeon).", "r²SCAN+SOC single point with band energies (12 atoms, 25 k-points, with a search for the band edges over many further k-points): 22 s on 16 vCPUs (Intel Xeon).", "Together these used 18 vCPU-minutes.", "Of these, the runs added for a study of the band edges with spin–orbit coupling (methods run: r²SCAN, r²SCAN+SOC) used 9.2 vCPU-minutes.", "A calculation may also rest on runs that weren't added for it."]}}